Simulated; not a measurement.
{"formula": "ScBO3", "space_group": "R-3c", "property": "vacancy", "of": {"defect": "O vacancy", "charge": 0}, "method": {"name": "r²SCAN supercell, relaxed in a fixed cell", "program": "dft", "known_error": "In 25 pure metals the vacancy's energy was 0.3 eV from the measured one on average and up to 1.1 eV off, and O's in twelve oxides 0.8 eV and up to 1.9; no alloy or metallic compound was checked, and of magnetic compounds only two oxides, whose O vacancies were 0.3 and 0.9 eV too high."}, "notes": ["It is in a supercell of 110 atoms that repeats every 10.6 Å.", "In the compound the chemical potential of O is at most its element's, and wherever it is lower, the vacancy costs less by as much.", "Only the neutral defect was calculated, though in a crystal with a gap a charged one may cost less.", "The remaining notes are on the crystal's structure and ground state.", "The gap in r²SCAN is typically 20 to 30% too narrow, by our tests."], "structure": {"cell": {"a": 4.763, "c": 15.302}, "sites": [["Sc", "6b", 0, 0, 0], ["B", "6a", 0, 0, 0.25], ["O", "18e", 0.2893, 0, 0.25]], "relaxed_in": "r²SCAN", "starting_structure": "a measured one from the Crystallography Open Database"}, "values": {"formation_energy_with_its_atom_put_in_its_element_eV": 6.91, "the_same_with_no_atom_moved_eV": 7.09, "element_as": "O₂ molecules", "change_of_net_moment_muB": 0.0}, "ground_state": {"method": "r²SCAN", "program": "dft", "energy_above_hull_meV_per_atom": 0, "magnetic_order": "none"}, "notes_on_the_results": {"notes": ["Relaxing moves the nearest atom, B, by 0.18 Å inwards.", "The crystal's gap in r²SCAN is 4.81 eV, and the vacancy leaves 2.0 electrons in it, about 2.2 eV above the valence band.", "A learned potential (PET-OMat) gave DFT its first guess. It also pushed the atoms around this vacancy to look for other minima, and the lowest that it reached in that way led DFT to the same energy as another starting structure."]}, "run_times": {"this_property": ["The learned potential PET-OMat, relaxations of a supercell with a vacancy (109 atoms, 1 defect position): 73 s on 16 vCPUs (Intel Xeon).", "r²SCAN relaxation in a fixed cell, 3 runs (8 k-points): from 56 s (110 atoms, 6 steps) to 82 s (109 atoms, 9 steps) on 16 vCPUs (AMD EPYC), summing to 3.2 min.", "r²SCAN single point, 6 runs (109 atoms): from 32 s (8 k-points) to 83 s (8 k-points, spin-polarised) on 16 vCPUs (AMD EPYC), summing to 6.0 min.", "r²SCAN single point, 2 runs (10 atoms): 9 s (88 k-points) and 17 s (198 k-points) on 4 vCPUs (AMD EPYC).", "Together these used 2.8 vCPU-hours.", "Its runs, timed or not, include those on the perfect crystal, but not any shared ones behind its element's energy."]}}